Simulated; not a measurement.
{"formula": "KCa(NH2)3", "space_group": "P2_1/c", "property": "electronic permittivity and Born charges", "method": {"name": "HSE06 perturbation theory, with the ions held, on the structure from r²SCAN", "program": "dft", "known_error": "In our tests of HSE06 on 19 crystals without moments, the electronic permittivity was typically 2% from the measured one, and at worst 35% too low, but no tested crystal was molecular or hydrogen-bonded."}, "notes": ["The indices and the reflectance, at normal incidence, hold well below the gap and above the vibrations, and the polarisability is by Clausius and Mossotti's relation. A single permittivity is a mean over directions, and the single index and the reflectance follow from the mean electronic permittivity. The principal indices are listed lowest first, and the birefringence is their spread.", "Tensors have x along a and y in the plane of a and b, and a Born tensor is that of the atom at its site's listed position, with a row for each direction of the field. An element's sites are numbered in the structure's order.", "The structure's stability wasn't tested in HSE06.", "The remaining notes are on the crystal's structure and ground state.", "The gap in r²SCAN is typically 20 to 30% too narrow, by our tests."], "structure": {"cell": {"a": 6.638, "b": 11.503, "c": 6.643, "beta": 107.51}, "sites": [["K", "4e", 0.2485, 0.088, 0.1132], ["Ca", "4e", 0.3389, 0.7382, 0.5857], ["N", "4e", 0.0917, 0.6644, 0.7643], ["N", "4e", 0.303, 0.5895, 0.3132], ["N", "4e", 0.4011, 0.1711, 0.567], ["H", "4e", 0.0557, 0.5921, 0.8355], ["H", "4e", 0.0462, 0.2106, 0.7732], ["H", "4e", 0.1453, 0.5902, 0.2318], ["H", "4e", 0.2477, 0.1626, 0.5658], ["H", "4e", 0.3457, 0.5088, 0.2773], ["H", "4e", 0.4468, 0.0863, 0.5638]], "relaxed_in": "r²SCAN", "starting_structure": "a calculated one from the Materials Project"}, "values": {"electronic_permittivity": 2.61, "refractive_index": 1.62, "principal_refractive_indices": [1.582, 1.585, 1.679], "birefringence": 0.097, "reflectance_below_the_gap": 0.055, "electronic_polarisability_Å3_per_formula_unit": 10.1, "electronic_permittivity_tensor": [[2.53, 0, -0.08], [0, 2.51, 0], [-0.08, 0, 2.8]], "born_charges_e": [{"site": "K", "mean": 1.14, "tensor": [[1.19, 0.03, 0.05], [0.03, 1.18, 0.03], [0.03, 0.02, 1.06]]}, {"site": "Ca", "mean": 2.12, "tensor": [[2.03, 0.05, -0.2], [0.05, 1.94, 0.04], [-0.2, 0.02, 2.38]]}, {"site": "N1", "mean": -1.27, "tensor": [[-1.13, -0.13, 0.01], [-0.11, -1.06, -0.23], [0.04, -0.27, -1.63]]}, {"site": "N2", "mean": -1.31, "tensor": [[-1.07, -0.02, 0.32], [-0.08, -1.35, 0.11], [0.31, 0.13, -1.5]]}, {"site": "N3", "mean": -1.32, "tensor": [[-1.18, -0.11, 0.07], [-0.09, -1.01, 0.02], [0.08, 0.06, -1.76]]}, {"site": "H1", "mean": 0.11, "tensor": [[0.09, -0.13, 0.11], [-0.14, 0, 0.19], [0.13, 0.18, 0.23]]}, {"site": "H2", "mean": 0.1, "tensor": [[-0.08, -0.13, -0.02], [-0.11, 0.12, -0.02], [-0.05, -0.04, 0.27]]}, {"site": "H3", "mean": 0.09, "tensor": [[-0.09, -0.02, -0.24], [0, 0.21, -0.05], [-0.21, -0.08, 0.14]]}, {"site": "H4", "mean": 0.12, "tensor": [[-0.1, -0.13, -0.03], [-0.08, 0.16, -0.04], [-0.04, -0.03, 0.3]]}, {"site": "H5", "mean": 0.14, "tensor": [[0.18, 0.05, -0.02], [0.04, 0, -0.08], [-0.05, -0.03, 0.24]]}, {"site": "H6", "mean": 0.08, "tensor": [[0.16, 0.11, -0.05], [0.09, -0.19, -0.02], [-0.05, -0.03, 0.28]]}]}, "ground_state": {"method": "r²SCAN", "program": "dft", "energy_above_hull_meV_per_atom": 0, "magnetic_order": "none"}, "run_times": {"this_property": ["HSE06 single point (44 atoms, 12 k-points): 25 s on 16 vCPUs (Intel Xeon).", "HSE06 DFPT permittivity and Born charges with their ground state (44 atoms, 12 k-points, further k-points of its own for the field's response): 1.7 min on 32 vCPUs (Intel Xeon).", "Together these used 61 vCPU-minutes."]}}